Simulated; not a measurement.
{"formula": "C30H22N8O2", "space_group": "P-1", "property": "relaxed structure and formation energy", "method": {"name": "r²SCAN+rVV10", "program": "dft", "known_error": "On molecular and organic crystals with hydrogen in our tests, none with a Hubbard U, it put 14 formation energies 0.1 eV per atom below their measured enthalpies, and made volumes 5% too small, on average. Its competing phases and elements may have used any of our builds. Put on one zero, their energies agreed within 0.13 meV per atom in nine of ten, but about one magnetic run in fifty ended in another state."}, "notes": ["The hull is built from a list of measured and predicted phases of these elements, in the same method. Most of those were relaxed by a learned potential and then loosely by DFT, which in a few left the potential's cell as it was.", "The formation energy leaves out zero-point energy, which matters with so much hydrogen.", "The cohesive energy is relative to free atoms, and not to free molecules.", "An organic compound can lie far above the hull and still keep, since its bonds change only over high barriers.", "The groups are judged by their atoms' distances, and leave out bonds to metals.", "A label such as C1 counts that element's sites, in the structure's order.", "The formation energy is relative to graphite, H₂ molecules, O₂ molecules and N₂ molecules.", "Our list of phases has no other structure of this formula, so none was compared."], "caution": "Some of these results are doubtful; see the notes after them.", "values": {"formation_energy_eV_per_atom": -0.029, "energy_above_hull_meV_per_atom": 228, "cohesive_energy_eV_per_atom": 5.3, "band_gap_eV": 1.84, "gap_is_direct": false, "least_direct_gap_eV": 1.96, "density_g_per_cm3": 1.49, "volume_Å3_per_atom": 9.48, "magnetic_order": "none", "covalent_groups_of_non_metals_per_formula_unit": {"C30H18N8": 1, "H2O": 2}, "dimensions_of_bonding": 0, "is_polar": false, "nearest_neighbours_Å": {"H–O": 0.98, "C–H": 1.08, "C–N": 1.31}, "neighbours": {"C1, C3, C5, C6, C7 and C10": "1 N at 1.31 to 1.36 Å and 2 C at 1.39 to 1.48 Å", "C2 and C4": "1 H at 1.09 Å, 1 N at 1.33 Å and 1 C at 1.39 Å (N–C–C 123 to 124°)", "C8, C9, C11, C12, C13, C14 and C15": "1 H at 1.08 to 1.09 Å and 2 C at 1.39 Å (C–C–C 118 to 119°)", "H1, H2, H3, H4, H5, H8, H9, H10 and H11": "1 C at 1.08 to 1.09 Å", "H6 and H7": "1 O at 0.98 Å, facing 1 N at 1.86 to 1.92 Å (O–H···N 172 to 174°)", "O": "2 H at 0.98 Å (104° apart)", "N1, N2, N3 and N4": "2 C at 1.31 to 1.36 Å (118 to 119° apart)"}, "lowest_mixture_of_other_formulas": [{"formula": "C", "share_of_atoms": 0.46}, {"formula": "NH3", "space_group": "P2_13", "share_of_atoms": 0.323, "formation_energy_eV_per_atom": -0.365, "structure_is_from": "the Materials Project"}, {"formula": "NH4CH2O2N", "space_group": "Ibam", "share_of_atoms": 0.177, "formation_energy_eV_per_atom": -0.731, "structure_is_from": "the Materials Project"}, {"formula": "C3H6N6", "space_group": "P2_1/c", "share_of_atoms": 0.04, "formation_energy_eV_per_atom": -0.23}], "energy_above_that_mixture_meV_per_atom": 228}, "structure": {"cell": {"a": 5.786, "b": 8.382, "c": 13.459, "alpha": 75.58, "beta": 83.3, "gamma": 68.39}, "sites": [["C", "2i", 0.0564, 0.3078, 0.2852], ["C", "2i", 0.0525, 0.6891, 0.9754], ["C", "2i", 0.0876, 0.4468, 0.4079], ["C", "2i", 0.0762, 0.135, 0.7508], ["C", "2i", 0.1085, 0.2871, 0.1776], ["C", "2i", 0.0993, 0.6097, 0.5301], ["C", "2i", 0.1012, 0.7721, 0.6444], ["C", "2i", 0.1833, 0.25, 0.9804], ["C", "2i", 0.1881, 0.5531, 0.4394], ["C", "2i", 0.1684, 0.914, 0.6653], ["C", "2i", 0.2884, 0.1728, 0.7109], ["C", "2i", 0.3511, 0.235, 0.1378], ["C", "2i", 0.3884, 0.2122, 0.0379], ["C", "2i", 0.3775, 0.9483, 0.6173], ["C", "2i", 0.439, 0.0793, 0.6411], ["H", "2i", 0.0551, 0.7895, 0.1986], ["H", "2i", 0.207, 0.2369, 0.9016], ["H", "2i", 0.2173, 0.6486, 0.0202], ["H", "2i", 0.3261, 0.5978, 0.3914], ["H", "2i", 0.3351, 0.2727, 0.7336], ["H", "2i", 0.3732, 0.5137, 0.2298], ["H", "2i", 0.3834, 0.5128, 0.8358], ["H", "2i", 0.3969, 0.8929, 0.3934], ["H", "2i", 0.5058, 0.2101, 0.1846], ["H", "2i", 0.426, 0.8328, 0.9956], ["H", "2i", 0.4896, 0.8699, 0.5646], ["O", "2i", 0.478, 0.5774, 0.1908], ["N", "2i", 0.0164, 0.0086, 0.7293], ["N", "2i", 0.0906, 0.673, 0.878], ["N", "2i", 0.154, 0.4068, 0.3139], ["N", "2i", 0.181, 0.7254, 0.557]], "relaxed_in": "r²SCAN+rVV10", "before_relaxation": {"source": "a measured one from the Crystallography Open Database", "space_group": "P-1", "cell": {"a": 5.916, "b": 8.549, "c": 13.655, "alpha": 76.73, "beta": 82.75, "gamma": 70.07}, "sites": [["C", "2i", 0.0448, 0.312, 0.2863], ["C", "2i", 0.0648, 0.6891, 0.9693], ["C", "2i", 0.0774, 0.4517, 0.407], ["C", "2i", 0.0886, 0.1279, 0.746], ["C", "2i", 0.0945, 0.2889, 0.1794], ["C", "2i", 0.0977, 0.6093, 0.529], ["C", "2i", 0.1092, 0.768, 0.6428], ["C", "2i", 0.16, 0.2529, 0.9853], ["C", "2i", 0.1751, 0.5585, 0.4372], ["C", "2i", 0.1811, 0.9069, 0.6643], ["C", "2i", 0.2979, 0.1631, 0.7086], ["C", "2i", 0.3268, 0.2365, 0.1382], ["C", "2i", 0.3595, 0.2159, 0.0393], ["C", "2i", 0.3902, 0.937, 0.6202], ["C", "2i", 0.4499, 0.0674, 0.6434], ["H", "2i", 0.0185, 0.8029, 0.2112], ["H", "2i", 0.1777, 0.2386, 0.9175], ["H", "2i", 0.201, 0.6596, 0.0081], ["H", "2i", 0.2944, 0.5968, 0.3954], ["H", "2i", 0.3361, 0.2511, 0.7273], ["H", "2i", 0.374, 0.529, 0.2239], ["H", "2i", 0.402, 0.5, 0.8342], ["H", "2i", 0.407, 0.9097, 0.3852], ["H", "2i", 0.4608, 0.2152, 0.1768], ["H", "2i", 0.4831, 0.8231, 0.9909], ["H", "2i", 0.4907, 0.8698, 0.5749], ["O", "2i", 0.4682, 0.5835, 0.1897], ["N", "2i", 0.028, 0.0022, 0.7257], ["N", "2i", 0.1018, 0.6719, 0.8727], ["N", "2i", 0.1391, 0.413, 0.3124], ["N", "2i", 0.182, 0.7247, 0.5553]]}}, "measured": ["Measured at 153 K: a = 5.916 Å, b = 8.549 Å, c = 13.655 Å, α = 76.73°, β = 82.75° and γ = 70.07° (Acta Crystallographica E, 2006; COD 2211039). The relaxed volume is 6.9% smaller. In the measured cell, the relaxed fractional coordinates put every atom but H within 0.17 Å of its measured place, and every H within 0.33 Å. A measured place of H is often rough, above all where it was found with X-rays, which hardly see H and put it too near the atom that it is bonded to."], "notes_on_the_results": {"notes": ["DFT reaches this structure both by itself and after a learned potential has taken the relaxation's first steps. No distortion of lower symmetry was looked for, except any that an order of spins or orbitals brings, so the crystal may be unstable against one.", "Its volume ends 7% smaller than in the measured structure from which it began. The calculation leaves out thermal and zero-point expansion.", "The strongest bonds, judged by their lengths, form separate C₃₀H₁₈N₈ and H₂O groups, and the shortest contact between those is H–N at 1.86 Å. Between atoms other than H it is O–N at 2.84 Å.", "No moments survive from a start with parallel spins.", "The band gap is indirect, from the zone-boundary point k = (0.5, 0, 0) to the zone-boundary point k = (0, 0.5, 0). The least direct gap lies at Γ. Here k is in the reciprocal axes of the conventional cell.", "In our tests on crystals of molecules, so narrow a gap in r²SCAN+rVV10 was typically 25 to 40% narrower than HSE06's, which may itself be too narrow."]}, "run_times": {"relaxation_and_ground_state": ["The learned potential PET-MAD, first guess at the structure, which DFT may not use (62 atoms): 54 s on 4 vCPUs (AMD EPYC).", "r²SCAN+rVV10 single point, 2 runs (62 atoms, spin-polarised): 13 s (18 k-points) and 23 s (24 k-points) on 16 vCPUs (AMD EPYC).", "r²SCAN+rVV10 relaxation, 4 runs (62 atoms): from 10 s (24 k-points, 2 steps) to 30 s (18 k-points, 13 steps) on 16 vCPUs (AMD EPYC), summing to 91 s.", "r²SCAN+rVV10 single point with band energies, 3 runs (62 atoms, 24 k-points): from 13 s (bands at 15 k-points) to 32 s (bands at 110 k-points) on 16 vCPUs (AMD EPYC), summing to 63 s.", "Together these used 54 vCPU-minutes."]}}